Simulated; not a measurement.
{"title": "H₂O₂ breaking the Sn–Si dimer bond of (*Si)₂(*SiH)SnH, on Si(100)-(2×1), with one H on each dimer atom", "sort": "cleavage of a dimer bond", "process": "chemical etching, by neutral molecules or atoms in a vacuum, with no ions, light or solvent", "equation": "(*Si)₂(*SiH)SnH + H₂O₂(g) → (*Si)₂SnH(OH) + *SiH(OH)", "notation": "A star marks an atom that is bound to the rest of the solid, a dot a dangling bond, and (g) one molecule or atom in the gas.", "surface": "Si(100)-(2×1), with one H on each dimer atom. Sn took the place of the reacting Si atom.", "molecules": ["H₂O₂, hydrogen peroxide"], "series": [{"series": "A molecule breaks one of a surface atom's bonds (the proton's relay: none; the surface: Si(100)-(2×1), with one H on each dimer atom; the site: 1; the bond: to *SiH (a dimer bond); the atom's end groups: H; the atom's bonds to the solid: 3; the reacting element: Sn)", "what_changes": "the etchant", "here": "H₂O₂"}, {"series": "A molecule breaks one of a surface atom's bonds (the etchant: H₂O₂; the proton's relay: none; the surface: Si(100)-(2×1), with one H on each dimer atom; the site: 1; the atom's end groups: H; the atom's bonds to the solid: 3; the reacting element: Sn; the kind of bond: one to the solid)", "what_changes": "the bond", "here": "to *SiH (a dimer bond)"}, {"series": "A molecule breaks one of a surface atom's bonds (the etchant: H₂O₂; the proton's relay: none; the surface: Si(100)-(2×1), with one H on each dimer atom; the site: 1; the bond: to *SiH (a dimer bond); the atom's end groups: H; the atom's bonds to the solid: 3)", "what_changes": "the reacting element", "here": "Sn"}], "method": {"slab": "The slab was cut from the bulk crystal, with 7 atomic layers and an H-capped back. The lowest 2 layers and their H are held. For this record DFT relaxed all but the 32 held atoms of the slab's 80 (SnSi₅₅H₂₄), in a periodic cell of 10.87 by 10.87 Å at 90° (1.18 nm²) that is 25 Å high. The cell's sides and the held atoms' places were set beforehand, with our DFT code, another plane-wave PAW code.", "dft": "Plane-wave PAW DFT in VASP 6.6.1, with a cutoff of 500 eV, a 2×2 mesh of k-points shifted from Γ by 0.5 and 0.5 of a step, Gaussian smearing of 0.01 eV and a dipole correction. Each gas is one molecule in a box, at the same cutoff. The PAW datasets are VASP's H_GW, O_GW_new, Si and Sn_d, whose projectors are applied in real space on slabs. Structures were converged on r²SCAN+rVV10's own forces, to 0.03 eV/Å unless a doubt says otherwise, by our optimiser, in which a learned potential only chooses the next point. Each energy is then a single point from a fresh start, with its total moment held at a whole number. Where a closed shell on a slab had orbitals that polarise easily, or a narrow gap, a start with opposed moments was tried too, and a triplet if that won, if the gap was narrow or, in r²SCAN+rVV10, if one atom had filled and empty levels close together. A molecule with a small gap was tried at other total moments. Other methods began from r²SCAN+rVV10's moments, and on a slab kept an open shell's total. The lowest state is given, and that search can miss a lower one. The values in HSE06-D3(BJ), rev-vdW-DF2 and RPBE are such single points on r²SCAN+rVV10's structures, and not those methods' own minima or saddles. RPBE has no dispersion term, so can put a state that dispersion binds, as it does a large adsorbed molecule, far too high. Short launches in RPBE start each run, seed its spins, and print the charges of r²SCAN+rVV10's orbitals, which they then hold still. Their energies and forces, of which VASP can warn, aren't used. HSE06's exact exchange is on VASP's coarser grid (PRECFOCK = Fast), which by an estimate puts about 1% of such cases off by 0.02 to 0.05 eV, or over 10% of a small value.", "search": "Paths were searched with the potential PET-MAD (PET-MAD-S 1.6, learned from r²SCAN without spin), with D3(BJ) added. From 1 choice of reacting atoms it relaxed 112 poses with the bonds half made, tried to climb from 18 of them to saddles, and drove the bonds from 10 other starts, and found 4 paths, repeats included. 2 of the lowest paths were then tried in DFT. The record gives one that runs downhill from the gas if there is one, and otherwise the lowest, preferring those without side reactions. Each saddle has a negative curvature in DFT, and was followed down on both sides. A lower path, or another reaction altogether, may exist. Any barrier between the gas and the path's start wasn't searched for in DFT. Beside those counts, a second search from 40 new starts, with another learned potential, offered DFT no further path. Paths that begin after some other reaction were refused. The lowest product was also sought by a second search, from new starts. DFT also relaxed an adsorbed form that an earlier search had met on this surface, for this step or another. That gave the adsorbed complex.", "clusters": "A value “on a cluster” is the slab's in HSE06-D3(BJ), plus the named method's less HSE06-D3(BJ)'s on H16O2Si8Sn, which is cut from each structure around the reacting atoms, with H on its 12 cut bonds. A gas is its own cluster. Those runs are PySCF's, all-electron and scalar-relativistic (X2C), with density fitting and no counterpoise correction. The functionals are in x2c-TZVPPall with added diffuse functions, and the VV10 and rVV10 terms are evaluated on densities that were converged without them. Whatever the cluster leaves out, such as most of a molecule's binding by dispersion, stays the hybrid's. As a test of the cut, the change from r²SCAN+rVV10 to HSE06-D3(BJ) in the reaction energy differs by 0.02 eV between cluster and slab, or 0% of that value. In six steps of deposition, ωB97M-V's values on a cluster lay a mean 0.07 eV (6%) from its values on the whole slab in our DFT code, mostly binding more, and 0.19 eV (25%) for one adsorption.", "zero_point_terms": "They are harmonic, from the vibrations of 12 atoms at and around the reacting bonds, with all the others held. DFT's are from central differences of 0.03 Å, which soften the turning of an X–H, so that a free H₂'s or HF's reads up to about 200i cm⁻¹. "}, "known_errors": ["Where 17 saddles from the same search were set against experiments, mostly for small molecules on silicon and metals, r²SCAN+rVV10's energy from the gas was off by 0.38 eV on average (70% of their mean size), and too low in 16. Against seven measured activation energies of eliminations from silanes, halodisilanes and germanes in the gas, r²SCAN+rVV10 with zero-point terms was off by 0.18 eV on average (8%), and missed our mark on the changes between like reactions (0.28 eV off, or about 100% of their mean size). On those molecules ωB97M-V (7%) and CCSD(T) (5%) met our marks. The highest step of one atom's removal didn't predict the measured activation energies of eight whole etches of Si and SiO₂, and missed our mark. Three of those, all by halogens or their atoms, had a stage for which no path to a stable product was found, and the other five were off by 0.8 eV on average (about 80%). These checks, and any counts of repeated searches, are from calculations in our DFT code, another code. The quickest 26 of 28 steps that were searched afresh in both codes had the same sort of outcome, though in one a search found only a part of the path. Their r²SCAN+rVV10 barriers and other energies differed by a mean 0.018 eV (under 2%), and by at most 0.05 eV but for two reaction energies (0.13 and 0.28 eV), whose searches probably found different products. The other 2 weren't compared.", "In a random 44 steps with a whole barrier, a harder search from another seed moved that by a mean 0.04 eV (3%), and lowered no highest saddle by over 0.05 eV, but in two it found only a barrier 0.3 or 0.5 eV (5 or 48%) higher. Of eight with a partial or stray path, it lowered one by 1.05 eV (75% of those barriers' mean). Of 11 with no barrier, it gave a saddle in one. ", "Energies are electronic ones, extrapolated to no smearing, with no zero-point, thermal or entropy terms and no spin–orbit coupling. They hold for this slab and coverage, and the slab's size wasn't varied for this case."], "doubts": ["In this step both of the molecule's halves form new bonds. A step in which one atom is taken and the rest escapes as a radical wasn't searched, and may be easier.", "This is the flat monohydride, whereas a wafer that was last cleaned in HF is rougher and richer in H.", "Some of these results are doubtful; see the notes after them."], "reacting_bonds": {"mechanism_searched": "The reacting Sn atom gains OH, and the Si atom from which it parts gains OH.", "site_and_mechanism": "directly", "bonds_to_form": ["Sn49–O81", "Si52–O82"], "bonds_to_break": ["O81–O82", "Sn49–Si52"]}, "outcome": "One saddle was found on the path.", "values": [{"quantity": "barrier", "definition": "The energy of the saddle less that of the adsorbed complex. The path itself starts 0.05 eV above the latter, and no barrier between those two was calculated.", "eV": {"r²SCAN+rVV10": 0.91, "HSE06-D3(BJ)": 1.35, "rev-vdW-DF2": 0.73, "RPBE": 0.8, "ωB97M-V on a cluster": null}, "agreement": "The slab's 3 methods with dispersion span 0.62 eV, or 68% of r²SCAN+rVV10's value.", "zero_point_term_to_add_eV": {"r²SCAN+rVV10": -0.1}}, {"quantity": "saddle's energy from the gas", "definition": "The energy of the saddle less that of the reactants apart. It's negative where the saddle lies below the gas's level.", "eV": {"r²SCAN+rVV10": 0.59, "HSE06-D3(BJ)": 1.07, "rev-vdW-DF2": 0.43, "RPBE": 0.93, "ωB97M-V on a cluster": null}, "agreement": "The slab's 3 methods with dispersion agree on the sign, and span 0.64 eV, or 108% of r²SCAN+rVV10's value. RPBE, without dispersion, has the same sign as r²SCAN+rVV10.", "zero_point_term_to_add_eV": {"r²SCAN+rVV10": -0.06}}, {"quantity": "reverse barrier", "definition": "The energy of the saddle less that of the path's end.", "eV": {"r²SCAN+rVV10": 4.85, "HSE06-D3(BJ)": 5.16, "rev-vdW-DF2": 4.43, "RPBE": 4.22, "ωB97M-V on a cluster": null}, "agreement": "The slab's 3 methods with dispersion span 0.73 eV, or 15% of r²SCAN+rVV10's value.", "zero_point_term_to_add_eV": {"r²SCAN+rVV10": -0.12}}, {"quantity": "largest rise", "definition": "Each method's own largest rise from one state to a later one, between the reactants and the products, among the states that it calculated. In r²SCAN+rVV10 it's from the adsorbed complex to the saddle.", "eV": {"r²SCAN+rVV10": 0.91, "HSE06-D3(BJ)": 1.35, "rev-vdW-DF2": 0.73, "RPBE": 0.93, "ωB97M-V on a cluster": null}, "agreement": "The slab's 3 methods with dispersion span 0.62 eV, or 68% of r²SCAN+rVV10's value.", "zero_point_term_to_add_eV": {"r²SCAN+rVV10": -0.1}}, {"quantity": "adsorption energy", "definition": "The energy of the adsorbed complex less that of the reactants apart. It's negative where the gas binds, before it reacts. Only places near the reacting sites were searched.", "eV": {"r²SCAN+rVV10": -0.33, "HSE06-D3(BJ)": -0.28, "rev-vdW-DF2": -0.29, "RPBE": 0.13, "ωB97M-V on a cluster": -0.28}, "agreement": "The slab's 3 methods with dispersion agree on the sign, and span 0.05 eV, or 15% of r²SCAN+rVV10's value. RPBE, without dispersion, has the opposite sign to r²SCAN+rVV10.", "zero_point_term_to_add_eV": {"r²SCAN+rVV10": 0.04}}, {"quantity": "reaction energy", "definition": "The energy of the path's end less that of the reactants apart. It's negative where the step releases energy. The product is the minimum in which this path ends, and may not be the lowest.", "eV": {"r²SCAN+rVV10": -4.27, "HSE06-D3(BJ)": -4.09, "rev-vdW-DF2": -4.0, "RPBE": -3.3, "ωB97M-V on a cluster": -4.31}, "agreement": "The slab's 3 methods with dispersion agree on the sign, and span 0.27 eV, or 6% of r²SCAN+rVV10's value. RPBE, without dispersion, has the same sign as r²SCAN+rVV10.", "zero_point_term_to_add_eV": {"r²SCAN+rVV10": 0.06}}, {"quantity": "reaction energy to the lowest product found", "definition": "The same equation's energy, to the lowest product of a separate search over sites and conformers, which a learned potential proposed and DFT relaxed. No path to that product was calculated. This case's series take this value. Its route or site: directly. In it Sn49 is bonded to H73, O81, Si48 and Si41; Si52 is bonded to H76, O82, Si44 and Si43; O81 is bonded to H83 and Sn49; O82 is bonded to H84 and Si52.", "eV": {"r²SCAN+rVV10": -4.46, "HSE06-D3(BJ)": -4.3, "rev-vdW-DF2": -4.2, "RPBE": -3.62}, "agreement": "The slab's 3 methods with dispersion agree on the sign, and span 0.26 eV, or 6% of r²SCAN+rVV10's value. RPBE, without dispersion, has the same sign as r²SCAN+rVV10."}], "rate_constants": {"about": "log₁₀ of rates in s⁻¹ over one saddle at one site, by harmonic transition-state theory. Each takes its method's energies, and r²SCAN+rVV10's quantum vibrations of the atoms that the zero-point terms cover, with those under 50 cm⁻¹ raised to that. The spread is that of the methods with dispersion. It isn't the whole error, since tunnelling, other paths, anharmonic motion and the other atoms' entropy are left out. None is given where a barrier is too low for the theory, or from a molecule that the method binds by under 3kT. They haven't been checked against measurements, and aren't rates of growth or etching.", "tables": [{"of": "From the gas over the saddle. It's for a free site and an ideal gas at 1 Torr, and holds while adsorbed molecules mostly desorb again. None is given where they would mostly fill the site.", "rates": [{"celsius": 25, "log10_per_second": {"r²SCAN+rVV10": -6.6, "HSE06-D3(BJ)": -14.7, "rev-vdW-DF2": -4.0, "RPBE": -12.4}, "spread_in_decades": 10.7}, {"celsius": 250, "log10_per_second": {"r²SCAN+rVV10": -2.4, "HSE06-D3(BJ)": -7.0, "rev-vdW-DF2": -0.9, "RPBE": -5.7}, "spread_in_decades": 6.1}, {"celsius": 600, "log10_per_second": {"r²SCAN+rVV10": 0.1, "HSE06-D3(BJ)": -2.7, "rev-vdW-DF2": 1.0, "RPBE": -1.9}, "spread_in_decades": 3.7}]}, {"of": "From the adsorbed complex over the saddle. The molecule can desorb instead, so this doesn't rank gases by how readily they react.", "rates": [{"celsius": 25, "log10_per_second": {"r²SCAN+rVV10": -1.3, "HSE06-D3(BJ)": -8.7, "rev-vdW-DF2": 1.9, "RPBE": null}, "spread_in_decades": 10.6}, {"celsius": 250, "log10_per_second": {"r²SCAN+rVV10": 4.8, "HSE06-D3(BJ)": 0.6, "rev-vdW-DF2": 6.7, "RPBE": null}, "spread_in_decades": 6.1}, {"celsius": 600, "log10_per_second": {"r²SCAN+rVV10": 8.2, "HSE06-D3(BJ)": 5.7, "rev-vdW-DF2": 9.3, "RPBE": null}, "spread_in_decades": 3.6}]}, {"of": "Backwards from the path's end over the saddle.", "rates": [{"celsius": 25, "log10_per_second": {"r²SCAN+rVV10": -66.3, "HSE06-D3(BJ)": -71.4, "rev-vdW-DF2": -59.1, "RPBE": -55.6}, "spread_in_decades": 12.3}, {"celsius": 250, "log10_per_second": {"r²SCAN+rVV10": -31.4, "HSE06-D3(BJ)": -34.4, "rev-vdW-DF2": -27.3, "RPBE": -25.4}, "spread_in_decades": 7.1}, {"celsius": 600, "log10_per_second": {"r²SCAN+rVV10": -12.9, "HSE06-D3(BJ)": -14.6, "rev-vdW-DF2": -10.4, "RPBE": -9.2}, "spread_in_decades": 4.2}]}]}, "notes": ["ωB97M-V on a cluster gave no energy for the saddle. A closed shell or a doublet on the cluster can't stand for the slab's spin."], "states": {"about": "All of these are r²SCAN+rVV10's, unless a key names another method. An atom's number is its place in the cell, and a bonded neighbour is any atom within about 1.3 times the sum of the covalent radii, which at a saddle can be a mere contact. Energies count from the surface before the step, with any arriving gas far away. An imaginary wavenumber is from DFT's curvature along a direction that the optimiser's model gave, so its size is roughly a lower limit. Stiff vibrations are the harmonic ones above 1300 cm⁻¹, of the atoms around the reacting bonds alone. An atom's moment is that within its Voronoi cell. A slab's gap and edges are those of the whole thin slab at its k-points, surface states and underside included, so they aren't the material's own. Those points omit Γ, so they can overstate even the slab's gap, and serve only to compare states. Where a molecule has no bound empty level, its LUMO is a state of its box. The dipole is the whole cell's, and is positive where its positive end is on top. Bader's charges are left out where their basins were doubtful, and on a slab with covalent bonds between like atoms, where their signs can mislead. Hirshfeld's are on another scale, and are usually several times smaller. ", "in_order": [{"state": "the surface before the step", "is": "a minimum", "lengths_Å": {"Sn49–Si52": 2.63}, "stiff_vibrations_per_cm": [1865, 2159], "bonded_neighbours_Å": {"Sn49": "H73 1.72, Si48 2.57, Si41 2.57, Si52 2.63", "Si52": "H76 1.49, Si44 2.35, Si43 2.35, Sn49 2.63"}, "hirshfeld_charges_e": {"Sn49": 0.17, "Si52": 0.05}, "gap_eV": {"r²SCAN+rVV10": 1.66, "HSE06-D3(BJ)": 2.08}, "band_edges_from_the_vacuum_eV": {"r²SCAN+rVV10": {"highest_filled": -5.16, "lowest_empty": -3.5}, "HSE06-D3(BJ)": {"highest_filled": -5.39, "lowest_empty": -3.31}}, "dipole_e_Å": 0.05}, {"state": "the arriving gas", "is": "a molecule of H₂O₂", "lengths_Å": {"O81–O82": 1.45}, "stiff_vibrations_per_cm": [1326, 1430, 3721, 3733], "bonded_neighbours_Å": {"O81": "H83 0.97, O82 1.45", "O82": "H84 0.97, O81 1.45"}, "hirshfeld_charges_e": {"O81": -0.16, "O82": -0.16}, "homo_lumo_gap_eV": {"r²SCAN+rVV10": 5.91, "HSE06-D3(BJ)": 7.35}}, {"state": "the adsorbed complex", "is": "a minimum off the path, the lowest that was found with the gas whole, which may lie at another site", "energy_eV": -0.33, "lengths_Å": {"O81–O82": 1.45, "H83–H73": 1.79, "H84–H78": 1.96}, "stiff_vibrations_per_cm": [1356, 1421, 1797, 2160, 3560, 3637], "bonded_neighbours_Å": {"H73": "Sn49 1.73", "H78": "Si54 1.50", "O81": "H83 0.98, O82 1.45", "O82": "H84 0.97, O81 1.45", "H83": "O81 0.98", "H84": "O82 0.97"}, "hirshfeld_charges_e": {"H73": -0.08, "H78": -0.07, "O81": -0.15, "O82": -0.12, "H83": 0.12, "H84": 0.12}, "gap_eV": {"r²SCAN+rVV10": 1.66, "HSE06-D3(BJ)": 2.08}, "dipole_e_Å": -0.01}, {"state": "the path's start", "is": "a minimum", "energy_eV": -0.27, "lengths_Å": {"Sn49–O81": 3.81, "Si52–O82": 3.56, "O81–O82": 1.45, "Sn49–Si52": 2.62}}, {"state": "the saddle", "is": "a saddle", "energy_eV": 0.59, "lengths_Å": {"Sn49–O81": 3.43, "Si52–O82": 1.98, "O81–O82": 1.74, "Sn49–Si52": 2.66}, "angles_deg": {"O82–O81–Sn49": 67, "Si52–Sn49–O81": 66, "O81–O82–Si52": 129, "Sn49–Si52–O82": 85}, "imaginary_wavenumber_per_cm": 715, "stiff_vibrations_per_cm": [1835, 1961, 3660, 3718], "bonded_neighbours_Å": {"Sn49": "H73 1.72, Si48 2.56, Si41 2.57, Si52 2.66", "Si52": "H76 1.52, O82 1.98, Si44 2.36, Si43 2.45, Sn49 2.66", "O81": "H83 0.97", "O82": "H84 0.97, Si52 1.98"}, "hirshfeld_charges_e": {"Sn49": 0.17, "Si52": 0.08, "O81": -0.18, "O82": -0.12}, "moments_muB": {"cell": 0.0, "O81": 0.25}, "gap_eV": {"r²SCAN+rVV10": 0.45, "HSE06-D3(BJ)": 0.88}, "dipole_e_Å": 0.18}, {"state": "the path's end", "is": "a minimum", "energy_eV": -4.27, "lengths_Å": {"Sn49–O81": 2.09, "Si52–O82": 1.68, "O81–O82": 2.36, "Sn49–Si52": 3.89}, "stiff_vibrations_per_cm": [1819, 1859, 3742, 3817], "bonded_neighbours_Å": {"Sn49": "H73 1.72, O81 2.09, Si48 2.54, Si41 2.54", "Si52": "H76 1.55, O82 1.68, O81 2.00, Si44 2.36, Si43 2.37", "O81": "H83 0.97, Si52 2.00, Sn49 2.09", "O82": "H84 0.96, Si52 1.68"}, "hirshfeld_charges_e": {"Sn49": 0.34, "Si52": 0.2, "O81": -0.26, "O82": -0.3}, "gap_eV": {"r²SCAN+rVV10": 1.68, "HSE06-D3(BJ)": 2.11}, "dipole_e_Å": 0.17, "other_bonds_since_the_reactants": "Si52–O81 formed"}]}, "structures": {"about": "Positions in Å of the reacting groups and the atoms that hold them, with the vacuum along +z. The minima and saddles are r²SCAN+rVV10's. The slab is periodic in its plane, so two bonded atoms may be printed a cell apart.", "the path's start": "Si41 4.21 6.81 13.73; Si43 4.01 1.42 13.73; Si44 6.73 4.15 13.74; Si48 1.35 3.96 13.71; Sn49 3.21 4.94 15.17; Si52 5.06 3.09 15.00; H73 2.68 5.38 16.76; H76 5.53 2.61 16.34; O81 4.64 6.21 18.47; O82 5.52 5.56 17.51; H83 3.78 6.07 18.03; H84 5.73 4.74 17.98", "the saddle": "Si41 4.20 6.79 13.75; Si43 4.01 1.46 13.72; Si44 6.73 4.14 13.75; Si48 1.33 3.95 13.70; Sn49 3.17 4.92 15.19; Si52 5.13 3.12 15.14; H73 2.66 5.36 16.78; H76 5.63 1.96 15.99; O81 5.65 5.46 17.49; O82 5.60 3.81 16.93; H83 4.87 5.36 18.05; H84 6.49 3.53 17.20", "the path's end": "Si41 4.22 6.86 13.68; Si43 4.03 1.41 13.78; Si44 6.74 4.12 13.77; Si48 1.29 3.92 13.68; Sn49 2.84 5.30 15.14; Si52 5.60 2.57 15.12; H73 2.33 5.81 16.71; H76 6.67 1.49 14.81; O81 4.25 3.90 15.77; O82 5.79 2.42 16.79; H83 4.35 3.86 16.73; H84 6.47 1.78 17.01"}, "notes_on_the_results": {"doubts": ["Another proposed path, which might be lower, came to nothing in DFT. The path has a hump, beyond which no minimum was found."]}, "run_times": ["search for the step's paths with the learned potential PET-MAD and D3(BJ) (84 atoms): 3,118 s on 16 vCPUs (AMD EPYC).", "starts for a second search with the learned potential PET-MAD and D3(BJ) (84 atoms): 242 s on 8 vCPUs (AMD EPYC).", "searches for saddles and their ends with a learned potential, and not DFT (84 atoms): 188 s on one shared H100.", "search for the lowest product with the learned potential PET-MAD and D3(BJ) (84 atoms): 307 s on 16 vCPUs (AMD EPYC).", "first guesses at the step's saddles with the learned potential PET-MAD and D3(BJ) (84 atoms): 232 s on 16 vCPUs (AMD EPYC).", "relaxations with a learned potential, and not DFT (84 atoms): 30 s on one shared H100.", "checks of the proposed structures with the learned potential PET-MAD and D3(BJ) (84 atoms): 16 s on 8 vCPUs (AMD EPYC).", "single points of a molecule or a capped cluster in HSE06-D3(BJ), ωB97M-V, r²SCAN+rVV10, in a triple-zeta basis, in PySCF, 3 runs (23 to 27 atoms): 227 to 331 s each on 16 vCPUs (AMD EPYC).", "single points of a molecule or a capped cluster in HSE06-D3(BJ), ωB97M-V, r²SCAN+rVV10, in a triple-zeta basis, in PySCF (4 atoms): 19 s on 8 vCPUs (Intel Xeon)."]}